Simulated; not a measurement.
{"formula": "Mn4Co8Al3Ge", "space_group": "R-3m", "property": "magnetocrystalline anisotropy and orbital moments", "method": {"name": "r²SCAN with spin–orbit coupling, in the projected form, by second variation, summed by tetrahedra", "program": "dft", "known_error": "On 20 ferromagnetic metals in our tests, given their measured structures and orders, it had the measured easy direction for 16 and the anisotropy constant within a factor of two for 10, but another order can reverse its sign. r²SCAN has no unique form for spins that can tilt. On 60 random magnets with small cells, in the DFT code but with smearing, older PAW data and coarser k-meshes, the spin–orbit part in its multicollinear form, which we trust less, differed from the projected form's by a median of 21%, and had the other sign for 6. In the projected form, second variation came within 10% of self-consistent runs for 56 of the 58 of those that had both."}, "notes": ["These values belong to the calculated collinear order, which may well not be the real one, and another order would have others.", "The anisotropy is for 0 K, and includes the dipolar energy. We haven't tested the orbital moments against measurements.", "An element's sites are numbered as they come in the structure.", "The remaining notes are on the crystal's structure and ground state.", "r²SCAN puts the magnetic metals Cr, Fe and Co too low in energy beside many of their compounds, so one that has been made can seem unstable, most of all where that element is among its competing phases.", "r²SCAN can give a metal moments that are too large, or that the real one lacks, and can choose the wrong order."], "caution": "The crystal's structure or ground state is in some doubt; see the notes after the results.", "structure": {"cell": {"a": 4.007, "c": 39.257}, "sites": [["Mn", "6c", 0, 0, 0.1242], ["Mn", "6c", 0, 0, 0.375], ["Co", "6c", 0, 0, 0.0625], ["Co", "6c", 0, 0, 0.1871], ["Co", "6c", 0, 0, 0.3125], ["Co", "6c", 0, 0, 0.438], ["Al", "3a", 0, 0, 0], ["Al", "6c", 0, 0, 0.2502], ["Ge", "3b", 0, 0, 0.5]], "relaxed_in": "r²SCAN", "starting_structure": "a guess, made by putting other elements into another crystal's structure, and relaxing or resizing it with learned potentials"}, "values": {"anisotropy_constant_MJ_per_m3": -0.056, "anisotropy_energy_meV_per_magnetic_atom": -0.0053, "easy_plane_at_right_angles_to": "c", "direction_is_clear_of_the_k_point_error": true, "field_that_turns_it_out_of_the_plane_T": 0.13, "spin_magnetisation_T": 1.11, "orbital_moments_μB": {"spins along c": {"Mn1": 0.017, "Mn2": 0.017, "Co1": 0.015, "Co2": 0.012, "Co3": 0.013, "Co4": 0.019}, "spins along a": {"Mn1": 0.018, "Mn2": 0.016, "Co1": 0.015, "Co2": 0.012, "Co3": 0.013, "Co4": 0.017}}}, "ground_state": {"method": "r²SCAN", "program": "dft", "energy_above_hull_meV_per_atom": 3, "magnetic_order": "ferromagnetic", "kind_of_order_is_decided_in_this_method": false}, "notes_on_the_results": {"notes": ["Spin–orbit coupling is added to the collinear state by second variation. In r²SCAN the spin moments within atomic spheres are Mn1 2.95, Mn2 2.87, Co1 0.92, Co2 0.83, Co3 0.88, Co4 0.96, Al1 −0.10, Al2 −0.10, Ge −0.05 μB. The magnetic atoms are taken to be those of Mn1, Mn2, Co1, Co2, Co3 and Co4.", "The spins lie in the plane at right angles to c. Along c they cost 0.0053 meV per magnetic atom more, so K = −0.056 MJ/m³, to within about 0.005 from the k-points and how they are summed.", "In meV per magnetic atom, the energy along a less that along c is made of −0.0043 from spin–orbit coupling in second variation with smearing, −0.0009 from removing the smearing and −0.0001 from the dipolar fields between the atoms (without a sample's shape). Half the change in each element's spin–orbit energy is Mn +0.0003, Co −0.0036, Al +0.0001, Ge −0.0010. That splits what two elements cause together equally between them, and would add up to the first part if second order were exact.", "Orbital moments are means over a site's atoms, projected on orthogonalised (Löwdin) atomic orbitals, in second variation, and positive where parallel to the atom's spin.", "As a magnet it has no easy axis, and so no magnetic hardness.", "The dipolar part is summed over the spin density of the run without spin–orbit coupling. It leaves out each atom's field on itself, taking an atom to be all the points that lie nearest to it.", "In its projected form, r²SCAN sees the spin density only along the direction that is being tested, so a tilt of the spins away from that direction has no exchange field.", "The finest k-mesh has 2,048 points. The directions' energies are summed on it by tetrahedra, which have no smearing but converge more slowly with the k-mesh. The density, the spin and orbital moments and the elements' shares have a Gaussian smearing of 0.1 eV. The PAW data and the cutoff, of 561 eV, are the defaults of the DFT code.", "The remaining notes are on the crystal's structure and ground state.", "The magnetic order is undecided, since the lowest states are too close to rank with confidence."]}, "run_times": {"this_property": ["r²SCAN single point (16 atoms, 256 k-points, spin-polarised): 28 s on 4 vCPUs (Intel Xeon).", "NumPy and SciPy, dipolar sum over the spin density: 7 s on 4 vCPUs (Intel Xeon).", "r²SCAN single point with force-theorem magnetic anisotropy, continued from the converged state, 2 runs (16 atoms, 256 k-points, spin-polarised): 78 s and 4.3 min (2,048-point k-mesh for the non-self-consistent bands) on 4 vCPUs (Intel Xeon).", "Together these used 25 vCPU-minutes."]}}